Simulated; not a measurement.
{"formula": "Cd3Te2Se", "space_group": "Cc", "property": "second-order optical susceptibility", "method": {"name": "r²SCAN perturbation theory to third order, for the electrons at low frequency with the ions held, on the structure from r²SCAN+rVV10", "program": "The DFT code, with our own scripts for the figures over directions", "known_error": "In our tests on CdTe, ZnGeP₂, GaAs and ZnO, whose gaps in r²SCAN are under 1.5 eV, the largest entries were 1.2, 1.2, 1.35 and 3.2 times those measured with infrared light (ZnO's by Zu et al., arXiv:2304.14532), and a smaller entry was far rougher."}, "notes": ["The response has local fields but no excitons, and keeps r²SCAN's own gap, which is about 1.1 eV on its k-mesh, though a mesh can miss the band edges.", "d is half of χ⁽²⁾, in Voigt's notation with x along a, y along b and z normal to both. Symmetry, and Kleinman's at low frequency, gives the entries that aren't listed, and all change sign in the inverted crystal.", "A powder's d is Kurtz and Perry's root mean square over orientations, which ignores phase matching. The largest d is a size, without its sign.", "The values leave out spin–orbit coupling.", "The remaining notes are on the crystal's structure and ground state.", "Without spin–orbit coupling, a narrow gap in r²SCAN+rVV10 of a compound of Sb, Te, Hg or Tl can be too wide as well as too narrow.", "With spin–orbit coupling a gap in r²SCAN+rVV10 is usually too narrow, so it needn't be nearer the real one than the gap without."], "values": {"powder_d_pm_per_V": 48.1, "largest_d_with_pump_and_harmonic_polarised_alike_pm_per_V": 66.3, "light_polarised_for_that_d": "along z", "d_pm_per_V": {"d33": -66.3, "d12": -46.6, "d11": 46.2, "d32": 33.0, "d31": 32.4, "d13": -0.23}, "refractive_indices_for_light_polarised": {"along b": 2.687, "at θ = 48° from z and φ = 0° from x": 2.69, "at θ = 42° from z and φ = 180° from x": 2.695}, "miller_ratio_pm_per_V": 0.198}, "structure": {"cell": {"a": 7.808, "b": 13.531, "c": 7.801, "beta": 109.37}, "sites": [["Cd", "4a", 0, 0.0756, 0], ["Cd", "4a", 0.0038, 0.2404, 0.5182], ["Cd", "4a", 0.0236, 0.4164, 0.0196], ["Te", "4a", 0.3831, 0.0846, 0.1373], ["Te", "4a", 0.3844, 0.2533, 0.6368], ["Se", "4a", 0.3839, 0.42, 0.138]], "relaxed_in": "r²SCAN+rVV10", "starting_structure": "a calculated one from the Alexandria database"}, "ground_state": {"method": "r²SCAN+rVV10", "program": "dft", "energy_above_hull_meV_per_atom": 7, "magnetic_order": "none"}, "notes_on_the_results": {"notes": ["Miller's ratio is the powder's d over the cube of the mean linear susceptibility. The run bounds its own numerical error at 0.02 pm/V in an entry of d."]}, "run_times": {"this_property": ["r²SCAN DFPT Raman tensors and χ⁽²⁾ with their ground state (12 atoms, 3×3×3 k-mesh, 7×7×7 k-mesh for the density and further k-points of its own for the field's response): 73 min on 16 vCPUs (AMD EPYC)."]}}